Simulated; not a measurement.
{"formula": "CuMg2GaS4", "space_group": "I-42m", "property": "relaxed structure and formation energy", "method": {"name": "r²SCAN", "program": "dft", "known_error": "On compounds other than oxides and halides in our tests, it missed measured formation enthalpies by 0.06 eV per atom and volumes by 1.6% on average. Its competing phases and elements may have used any of our builds. Put on one zero, their energies agreed within 0.13 meV per atom in nine of ten, but about one magnetic run in fifty ended in another state."}, "notes": ["A learned potential took the relaxation's first steps, and DFT finished it. No distortion of lower symmetry was looked for, except any that an order of spins or orbitals brings, so the crystal may be unstable against one.", "The hull is built from a list of measured and predicted phases of these elements, in the same method. Most of those were relaxed by a learned potential and then loosely by DFT, which in a few left the potential's cell as it was.", "In our tests the cohesive energies of 22 transition metals missed by 0.4 eV per atom on average, and a compound carries its elements' errors in proportion.", "The formation energy is relative to fcc Cu, hcp Mg, α-Ga and orthorhombic S₈.", "Our list of phases has no other structure of this formula, so none was compared.", "r²SCAN puts Cu's and Ag's filled d levels too high, so such a compound's gap is typically 0.6 to 1.1 eV too narrow, and can close."], "values": {"formation_energy_eV_per_atom": -1.156, "energy_above_hull_meV_per_atom": 38, "cohesive_energy_eV_per_atom": 3.9, "band_gap_eV": 2.06, "gap_is_direct": true, "least_direct_gap_eV": 2.06, "density_g_per_cm3": 3.13, "volume_Å3_per_atom": 20.6, "magnetic_order": "none", "dimensions_of_bonding": 3, "is_polar": false, "nearest_neighbours_Å": {"Ga–S": 2.3, "Cu–S": 2.34, "Mg–S": 2.43}, "neighbours": {"Cu": "4 S at 2.34 Å [CuS₄ tetrahedron, angles 107 to 115°]", "Mg": "4 S at 2.43 Å [MgS₄ tetrahedron]", "Ga": "4 S at 2.30 Å [GaS₄ tetrahedron]", "S": "1 Ga at 2.30 Å, 1 Cu at 2.34 Å and 2 Mg at 2.43 Å"}, "shortest_distances_of_other_pairs_Å": {"Cu–Mg": 3.87, "Mg–Ga": 3.87, "Cu–Ga": 3.88, "Mg–Mg": 3.88}, "lowest_mixture_of_other_formulas": [{"formula": "MgS", "space_group": "Fm-3m", "share_of_atoms": 0.5, "formation_energy_eV_per_atom": -1.677, "structure_is_from": "the Materials Project"}, {"formula": "CuGaS2", "space_group": "I-42d", "share_of_atoms": 0.5, "formation_energy_eV_per_atom": -0.712, "structure_is_from": "the Materials Project"}], "energy_above_that_mixture_meV_per_atom": 38}, "structure": {"cell": {"a": 5.494, "c": 10.919}, "sites": [["Cu", "2a", 0, 0, 0], ["Mg", "4d", 0, 0.5, 0.25], ["Ga", "2b", 0, 0, 0.5], ["S", "8i", 0.2464, 0.2464, 0.384]], "relaxed_in": "r²SCAN", "before_relaxation": {"source": "a calculated one, made by putting other elements into a structure from the Materials Project or the Crystallography Open Database and relaxing it with the learned potential PET-OMat", "space_group": "I-42m", "cell": {"a": 5.543, "c": 10.955}, "sites": [["Cu", "2a", 0, 0, 0], ["Mg", "4d", 0, 0.5, 0.25], ["Ga", "2b", 0, 0, 0.5], ["S", "8i", 0.2473, 0.2473, 0.3838]]}}, "notes_on_the_results": {"notes": ["Through its 4 S, Cu shares corners with 8 Mg and 4 Ga. Through its 4 S, Mg shares corners with 4 Cu, 4 Mg (Mg–S–Mg 106°) and 4 Ga. Through its 4 S, Ga shares corners with 4 Cu and 8 Mg.", "No moments survive from a start with parallel spins.", "The band gap is direct, at Γ."]}, "run_times": {"relaxation_and_ground_state": ["The learned potential PET-MAD, first guess at the structure, which DFT may not use (8 atoms): 10 s on 4 vCPUs (AMD EPYC).", "r²SCAN single point, 2 runs (8 atoms): 5 s (245 k-points) and 13 s (75 k-points, spin-polarised) on 4 vCPUs.", "r²SCAN relaxation (8 atoms, 75 k-points, 4 steps): 13 s on 4 vCPUs (Intel Xeon).", "r²SCAN single point with band energies, 2 runs (8 atoms, 75 k-points): 5 s (bands at 3 k-points) and 13 s (bands at 61 k-points) on 4 vCPUs.", "Together these used 3.9 vCPU-minutes."]}}